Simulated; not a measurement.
{"formula": "La4Al", "space_group": "C2/m", "property": "magnetic ground state among collinear orders", "method": {"name": "r²SCAN", "program": "dft", "known_error": "On metals with no moment on V to Ni or in an f shell in our tests, it told rightly whether a magnet has a net moment or is an antiferromagnet in 4 of 7, gave moments to 7 of 18 that have no magnetic order, and made weak magnets' moments several times too large. Its competing phases and elements may have used any of our builds. Put on one zero, their energies agreed within 0.13 meV per atom in nine of ten, but about one magnetic run in fifty ended in another state."}, "notes": ["The moments are spins alone, and a site's is that within a sphere whose radius is about 0.4 of its atom's shortest bond.", "A label such as La3 counts that element's sites, in the structure's order.", "r²SCAN can give a metal moments that are too large, or that the real one lacks, and can choose the wrong order."], "caution": "Some of these results are doubtful; see the notes after them.", "values": {"magnetic_order": "ferromagnetic", "kind_of_order_is_decided_in_this_method": true, "net_moment_μB_per_formula_unit": 0.7, "magnetisation_T": 0.05, "site_moments_μB": {"La3": 0.15, "La4": 0.12}, "spin_polarisation_at_fermi_level_percent": -22, "list_of_orders": [{"order": "parallel spins", "energy_meV_per_magnetic_atom": 0}, {"order": "no moments", "energy_meV_per_magnetic_atom": 27}]}, "structure": {"cell": {"a": 12.183, "b": 5.422, "c": 10.557, "beta": 109.11}, "sites": [["La", "4i", 0.019, 0, 0.3387], ["La", "4i", 0.1246, 0, 0.0072], ["La", "4i", 0.3279, 0, 0.8006], ["La", "4i", 0.3371, 0, 0.4474], ["Al", "4i", 0.397, 0, 0.1647]], "relaxed_in": "r²SCAN", "starting_structure": "a calculated one from the Alexandria database"}, "ground_state": {"method": "r²SCAN", "program": "dft", "energy_above_hull_meV_per_atom": 46}, "notes_on_the_results": {"notes": ["By their coarse meshes of k-points, the list's energies can be several meV off.", "The polarisation is averaged over about 0.1 eV, and is negative since it favours the minority spin.", "This is the lowest state found from ten collinear starts. The list's distances and energies, per magnetic atom, are from rougher runs with fewer k-points, on the structure relaxed from parallel spins. With the two compared states relaxed and with the full k-points, the best other state lies 20 meV per magnetic atom higher. The atoms that count as magnetic here are half of the La."]}}